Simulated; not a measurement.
{"formula": "La4IrPtSe2", "space_group": "P2/m", "property": "optical response and colour of a metal", "method": {"name": "r²SCAN+rVV10", "program": "dft", "known_error": "In our tests on 21 metals, its reflectance near 633 nm missed the measured one by 4 percentage points in the median, but by 19 to 28 in copper, TiN and AuAl₂, and in an earlier test by 38 in VN."}, "notes": ["The spectrum is that of independent particles, without local fields or spin–orbit coupling. The free electrons' damping isn't calculated, but taken as 0.1 eV. The transitions between bands are smeared by 0.1 eV, and their lifetimes, which would smooth peaks and dips, are left out.", "A reflectance is a flat surface's at normal incidence, and the colour is that of its mirror reflection in daylight. They and ε are means over polarisations. The film is free-standing and has that mean ε, and the sunlight is AM1.5G. The sphere is far smaller than the wavelength, and a value for a range is a mean over photon energy. The dip is the lowest clear local minimum from 390 to 750 nm, and its place is only rough.", "r²SCAN+rVV10 misplaces the f levels of La, so the transitions from or to them are unreliable.", "The lowest plasmon is taken as the first energy at which ε₁ rises through zero with an ε₂ under 2, or under 5 if that zero is sharp. The strongest peak of energy loss can lie far higher. Over 8 eV ε₁ often grazes zero, so the plasmon can be many eV wide, and another zero could have counted. Its energy hasn't been tested against measurement."], "structure": {"cell": {"a": 7.24, "b": 4.175, "c": 7.736, "beta": 107.86}, "sites": [["La", "2m", 0.2499, 0, 0.7721], ["La", "2n", 0.2375, 0.5, 0.227], ["Ir", "1a", 0, 0, 0], ["Pt", "1e", 0.5, 0.5, 0], ["Se", "1f", 0, 0.5, 0.5], ["Se", "1g", 0.5, 0, 0.5]], "relaxed_in": "r²SCAN+rVV10", "starting_structure": "a calculated one from the Alexandria database"}, "values": {"unscreened_plasma_energy_of_free_electrons_eV": 3.08, "least_unscreened_plasma_energy_over_polarisations_eV": 2.6, "polarisation_of_plasmon_and_onset": "in the direction in which the crystal conducts best", "lowest_plasmon_eV": 11.18, "interband_onset_eV": null, "reflectance_percent": {"450 nm": 35, "550 nm": 26, "633 nm": 21, "650 nm": 22}, "permittivity_at_633_nm": {"ε1": 4.9, "ε2": 3.9}, "dip_in_reflectance": {"wavelength_nm": 630, "reflectance_percent": 21}, "interband_ε2": {"0.5 eV": 23, "0.75 eV": 17, "1 eV": 12, "1.25 eV": 7.1, "1.5 eV": 7.6, "2 eV": 3.6, "3 eV": 9.8, "5 eV": 8.4}, "colour_CIELAB": {"L*": 58, "a*": -3, "b*": -12, "C*": 13}, "sunlight_absorbed_by_an_opaque_piece_percent": 62, "daylight_through_a_10_nm_film_percent": 61, "width_of_hyperbolic_range_eV": 0.0, "absorption_of_a_small_sphere_in_water_um2_per_um3": {"400 to 700 nm": 8.4, "700 to 1350 nm": 13}, "mean_interband_ε2_from_800_to_2500_nm": 12}, "ground_state": {"method": "r²SCAN+rVV10", "program": "dft", "energy_above_hull_meV_per_atom": 43, "magnetic_order": "none"}, "notes_on_the_results": {"notes": ["The free electrons' plasma energy is 3.08 eV (3.4 along b, 3.2 along a and 2.6 perpendicular to the ab plane). The plasmon is given for light polarised in the direction in which the crystal conducts best. That polarisation's ε₁ first rises through zero at 1.21 eV, but with an ε₂ of 7.5 that is too damped to count as a plasmon. The lowest zero that is sharp, or has little loss, is the plasmon at 11.18 eV.", "Up to 8 eV, the mean ε₂ of the transitions between bands has local peaks of 14 at 3.9 eV and 8.6 at 6.1 eV. For light polarised in the direction in which the crystal conducts best, the ε₂ of the transitions between bands is already over 1 at 0.3 eV, the lowest energy that is looked at, so no onset is given. A clear window, in which it stays under 1 just above the plasmon, is looked for only where the plasmon lies under 5 eV.", "At 633 nm, depending on the polarisation, the reflectance runs from 19 to 24%, a contrast of 5 points.", "Between 0.5 and 5 eV, a small sphere of it in water absorbs with its most prominent peak at 1.68 eV, where its cross-section for each volume is 15 μm² per μm³ and ε is 1.6 + 5.9i for the polarisation that absorbs most. By 5 eV that cross-section has risen further, to 56. The sphere's plasmon needs ε₁ near −3.5 and a small ε₂.", "From 4.41 eV to 5.40 eV, ε₁ is negative for one polarisation and positive for another, and that is the widest of several such stretches. But to count as hyperbolic it has to be larger in size than ε₂ in both, and no such range is 0.05 eV wide. Within that stretch it comes nearest at 4.74 eV, where ε is −0.95 + 9.2i along b and 1.1 + 11i nearly perpendicular to the ab plane."]}, "run_times": {"this_property": ["r²SCAN+rVV10 single point with independent-particle optics (8 atoms, 280 k-points, 140-point k-mesh for the optics, 175 bands, k·p interpolation between the k-points): 44 s on 16 vCPUs (AMD EPYC)."]}}